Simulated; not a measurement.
{"formula": "BaTe2", "space_group": "I4/mcm", "property": "dielectric response", "method": {"name": "r²SCAN perturbation theory for the field, and r²SCAN+rVV10 finite displacements for the vibrations, at 0 K", "program": "dft", "known_error": "In our tests against measurements, in r²SCAN, electronic permittivities of main-group and closed-shell compounds were typically 4% too high (65 crystals), and static ones under 20 were 4% off (85, mostly measured at room temperature)."}, "notes": ["In our tests on crystals that have gaps under 1.5 eV and no Pb or Bi, the electronic permittivity was up to 40% off.", "The indices and the reflectance, at normal incidence, hold well below the gap and above the vibrations, and the polarisability is by Clausius and Mossotti's relation. A single permittivity is a mean over directions, and the single index and the reflectance follow from the mean electronic permittivity. The principal indices are listed lowest first, and the birefringence is their spread.", "Tensors have x along a and y in the plane of a and b, and a Born tensor is that of the atom at its site's listed position, with a row for each direction of the field.", "The listed frequencies are harmonic, at Γ and transverse, with each degenerate set given once. Stability away from Γ wasn't calculated.", "The values leave out spin–orbit coupling.", "The remaining notes are on the crystal's structure and ground state.", "Without spin–orbit coupling, a narrow gap in r²SCAN+rVV10 of a compound of Sb, Te, Hg or Tl can be too wide as well as too narrow."], "caution": "Some of these results are doubtful; see the notes after them.", "structure": {"cell": {"a": 7.204, "c": 8.925}, "sites": [["Ba", "4a", 0, 0, 0.25], ["Te", "8h", 0.1368, 0.6368, 0]], "relaxed_in": "r²SCAN+rVV10", "starting_structure": "a calculated one from the Materials Project"}, "values": {"static_permittivity": 11.0, "electronic_permittivity": 7.51, "ionic_permittivity": 3.5, "refractive_index": 2.74, "principal_refractive_indices": [2.35, 2.915, 2.915], "birefringence": 0.565, "reflectance_below_the_gap": 0.216, "electronic_polarisability_Å3_per_formula_unit": 18.9, "static_permittivity_tensor": [[11.7, 0, 0], [0, 11.7, 0], [0, 0, 9.54]], "electronic_permittivity_tensor": [[8.5, 0, 0], [0, 8.5, 0], [0, 0, 5.52]], "born_charges_e": [{"site": "Ba", "mean": 2.63, "tensor": [[2.52, 0, 0], [0, 2.52, 0], [0, 0, 2.87]]}, {"site": "Te", "mean": -1.32, "tensor": [[-1.26, 0.91, 0], [0.91, -1.26, 0], [0, 0, -1.43]]}], "infrared_active_frequencies_cm-1": [63, 99, 106], "permittivity_that_each_adds": [0.07, 1.34, 2.09], "other_optical_frequencies_cm-1": [15, 44, 69, 104, 107, 111, 174, 181], "highest_polar_longitudinal_frequency_cm-1": 130}, "ground_state": {"method": "r²SCAN+rVV10", "program": "dft", "energy_above_hull_meV_per_atom": 0, "magnetic_order": "none"}, "notes_on_the_results": {"notes": ["Of the 3.50 that the ions add to the mean permittivity, 2.09 comes from the vibration at 106 cm⁻¹ (kinetic energy 50% Te and 50% Ba) and 1.34 from that at 99 cm⁻¹ (65% Ba and 35% Te). The polar vibrations' mean frequency, weighted by what each adds and taken over inverse squares, is 103 cm⁻¹.", "The lowest optical vibration's kinetic energy is 78% Te and 22% Ba, and the highest one's 100% Te.", "The lowest frequency is too near zero to tell whether the crystal would distort, since for such a vibration a real one under 20 cm⁻¹ can't be told from an imaginary one.", "The structure's symmetry forbids piezoelectricity.", "The remaining notes are on the crystal's structure and ground state.", "Learned potentials relaxed some other structures of this formula and put them higher, and DFT didn't calculate them, so one may still be lower."]}, "run_times": {"this_property": ["r²SCAN+rVV10 finite-difference Γ-point phonons with their ground state (6 atoms, 75 k-points): 13 s on 16 vCPUs (AMD EPYC).", "r²SCAN DFPT permittivity and Born charges with their ground state (6 atoms, 75 k-points, 7×7×7 k-mesh for the density and further k-points of its own for the field's response): 83 s on 4 vCPUs (AMD EPYC).", "Together these used 9.0 vCPU-minutes."]}}